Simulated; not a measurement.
{"formula": "Ti2MnAl3", "space_group": "P6_3/mmc", "property": "electric field gradients and quadrupole couplings", "method": {"name": "r²SCAN", "program": "dft", "known_error": "In our tests on 74 crystals, none a known magnet or with a U, 83 quadrupole couplings lay typically 10% from the measured ones, but small ones can be far off, and in four salts with nearly degenerate d orbitals Fe's Mössbauer splittings were mostly 1.6 to 3 times too large."}, "notes": ["The gradients are for atoms at rest. Vzz is the tensor's principal value of largest size. A coupling is the size of eQVzz/h, for the isotope's tabulated quadrupole moment Q (Stone, IAEA, INDC(NDS)-0833, 2021).", "The remaining notes are on the crystal's structure and ground state.", "r²SCAN can give a metal moments that are too large, or that the real one lacks, and can choose the wrong order."], "caution": "Some of these results are doubtful; see the notes after them.", "structure": {"cell": {"a": 5.125, "c": 8.225}, "sites": [["Ti", "4f", "1/3", "2/3", 0.0576], ["Mn", "2a", 0, 0, 0], ["Al", "6h", 0.8311, 0.6622, 0.25]], "relaxed_in": "r²SCAN", "starting_structure": "a calculated one from the Alexandria database"}, "values": {"sites": {"Ti": {"Vzz_1e21_V_per_m2": 0.58, "asymmetry": 0.92, "isotope": "49Ti", "quadrupole_coupling_size_MHz": 3.44, "highest_NQR_line_MHz": 0.67}, "Mn": {"Vzz_1e21_V_per_m2": 1.01, "asymmetry": 0.62, "isotope": "55Mn", "quadrupole_coupling_size_MHz": 8.06, "highest_NQR_line_MHz": 2.27}, "Al": {"Vzz_1e21_V_per_m2": -1.37, "asymmetry": 0.79, "Vzz_axis": "along c", "isotope": "27Al", "quadrupole_coupling_size_MHz": 4.86, "highest_NQR_line_MHz": 1.33}}}, "ground_state": {"method": "r²SCAN", "program": "dft", "energy_above_hull_meV_per_atom": 29, "magnetic_order": "antiferromagnetic"}, "notes_on_the_results": {"notes": ["By Löwdin's projections, Al's p orbital along the axis of Vzz holds 1.03 electrons, and the two across it 0.81 each on average. These counts move charge from anions to cations, so they compare only between sites with like neighbours, and to about 0.03 electron. In our tests such counts followed large changes of a gradient, but not always those of about 10%.", "At Ti and Mn, a coarser mesh of k-points may change the gradient by up to a quarter, or by 0.04 × 10²¹ V/m² where it is small.", "The gradients are those of the magnetic state, whose order, uneven filling of the orbitals or slight distortion can give a site a gradient or an asymmetry that the structure's symmetry forbids. Where it makes a site's atoms differ, the largest is given. Vzz runs from −1.37 to −1.28 at Al. An NQR line leaves out the hyperfine field of that order, which would split it.", "Where the asymmetry is near 1, Vzz's sign and axis say little.", "The remaining notes are on the crystal's structure and ground state.", "In its magnetic order, a distortion shifts atoms by up to 0.05 Å, which is averaged out in the structure that is given."]}, "run_times": {"this_property": ["r²SCAN single point with electric field gradients, 2 runs (24 atoms, spin-polarised): 19 s (224 k-points) and 56 s (540 k-points) on 16 vCPUs (AMD EPYC).", "r²SCAN single point (24 atoms, 224 k-points, spin-polarised): 45 s on 16 vCPUs (AMD EPYC).", "Together these used 32 vCPU-minutes."]}}